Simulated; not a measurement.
{"formula": "Sr2ZnReO6", "space_group": "P2_1/c", "property": "orbital make-up of the electronic states", "method": {"name": "r²SCAN, with Löwdin's projections of the states", "program": "our DFT code", "known_error": "In our tests on 61 crystals, our DFT code and VASP agreed within 0.05 eV on a centre and 1 point on a share nine times in ten, but another choice of orbitals often changes a share by 10 to 60% of itself, and typically moves a centre by 0.1 eV, or by 0.3 for an early metal's d and 0.7 for a metal's p."}, "notes": ["Our DFT code projects the states on free atoms' orbitals, made orthogonal by Löwdin's method, and our own script averages over energy, so counts and shares are approximate.", "A shell's centre is the mean energy of the middle 80% of its filled states, over all its element's atoms, and its marks are the means around their 10% and 90% points. Its count includes its share of the bonds, so a formally empty shell has one too.", "What a shell has below the lowest energy that is counted, as in the 2s bands of N, O and F, is left out, so its count can be short.", "In our tests against measurement (in arXiv:1505.05245 and arXiv:2007.11150), r²SCAN put the d states of Zn and Cd 1.6 to 3.2 eV too high.", "Energies are from the valence-band top, and states are counted down to −12 eV, or −17 for Zn 3d. A shell may have gaps between its marks, so its centre is a mean and needn't be a level. Weight in a distant band can pull a mark far out, and the centre too.", "The shares of the highest filled and the lowest empty state are means over any states that are degenerate with them. Those within 0.3 eV can differ, since a flatter band nearby can outweigh that state.", "The rest of the states lies in shells that aren't named, such as most elements' outer s, or in no orbital, as between the atoms. Most metals' empty p shells aren't projected on, so their neighbours' counts and shares take in part of that weight.", "The empty d shell of Sr is projected on for the shares, and not for the counts.", "The d shell of Sr is wide enough to take in part of the neighbours' states, so its weight in the filled states can be too high.", "These states are calculated without spin–orbit coupling, which would split Re 5d.", "The remaining notes are on the crystal's structure and ground state.", "The magnetic orders were compared without spin–orbit coupling, which is strong on Re, and can change which is lowest.", "r²SCAN can choose the wrong magnetic order, or give one to a crystal that really has none."], "caution": "The crystal's structure or ground state is in some doubt; see the notes after the results.", "values": {"filled_shells": {"Zn 3d": {"electrons_per_atom": 9.9, "centre_eV": -6.34, "lower_mark_eV": -7.6, "upper_mark_eV": -4.0}, "Re 5d": {"electrons_per_atom": 4.1, "centre_eV": -6.32, "lower_mark_eV": -8.0, "upper_mark_eV": -1.2}, "O 2p": {"electrons_per_atom": 5.1, "centre_eV": -4.54, "lower_mark_eV": -7.5, "upper_mark_eV": -2.7}}, "shares_within_0.3_eV_of_the_valence_band_top_percent": {"Re 5d": 54, "O 2p": 38, "Sr 4d": 4, "the rest": 4}, "shares_within_0.3_eV_of_the_conduction_band_bottom_percent": {"Re 5d": 57, "O 2p": 33, "Sr 4d": 5, "the rest": 4}, "shares_of_the_highest_filled_state_percent": {"Re 5d": 51, "O 2p": 43, "Sr 4d": 2, "Zn 3d": 1, "the rest": 3}, "shares_of_the_lowest_empty_state_percent": {"Re 5d": 60, "O 2p": 28, "Sr 4d": 7, "Zn 3d": 1, "the rest": 4}, "other_spins_edge_below_the_valence_band_top_eV": 2.19, "other_spins_edge_above_the_conduction_band_bottom_eV": 0.34, "top_and_bottom_have_opposite_spins": false}, "structure": {"cell": {"a": 5.585, "b": 5.575, "c": 9.768, "beta": 125.26}, "sites": [["Sr", "4e", 0.2501, 0.019, 0.7513], ["Zn", "2a", 0, 0, 0], ["Re", "2d", 0.5, 0, 0.5], ["O", "4e", 0.2163, 0.2078, 0.4784], ["O", "4e", 0.2597, 0.7285, 0.4735], ["O", "4e", 0.3065, 0.0063, 0.2593]], "relaxed_in": "r²SCAN", "starting_structure": "a calculated one from the Materials Project"}, "ground_state": {"method": "r²SCAN", "program": "our DFT code", "energy_above_hull_meV_per_atom": 17, "magnetic_order": "ferromagnetic"}, "notes_on_the_results": {"notes": ["The remaining notes are on the crystal's structure and ground state.", "Without a U, the gap in r²SCAN of a compound with moments on an open d shell can be several times too narrow."]}, "run_times": {"this_property": ["Our DFT code, r²SCAN single point with density of states, 2 runs (20 atoms, 245 k-points, 700-point k-mesh for the density of states, spin-polarised): 1.8 to 2.2 min each on 16 vCPUs (AMD EPYC).", "Of these, the runs added for the analysis of the shells (methods run: r²SCAN) used 36 vCPU-minutes.", "Of these, the runs added for the analysis of the band edges (methods run: r²SCAN) used 28 vCPU-minutes.", "A calculation may also rest on runs that weren't added for it."]}}